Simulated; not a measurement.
{"formula": "ZrS2", "space_group": "R-3m", "property": "point defect", "of": {"defect": "Co on Zr's site"}, "method": {"name": "r²SCAN+rVV10 supercell at one k-point, searched from several starting structures in PBEsol, corrected for its size, and set against HSE06's band edges", "program": "VASP 6.6.1, with our DFT code for the band edges and the permittivity, and pydefect 0.10.1 for the correction", "known_error": "Twenty-nine levels of Ti to Cu, nearly all in tetrahedral semiconductors, were 0.2 eV from measured ones on average, but both in gaps of over 3.5 eV were 0.8 too high; formation energies were 0.5 eV off for Schottky and Frenkel pairs, nearly all in halides, and a like calculation of neutral oxygen vacancies was 0.8 eV off."}, "notes": ["Charges from +1 to −3 were calculated, in a supercell of 48 atoms whose images lie 9.7 Å apart. There, at one mean-value k-point, away from Γ, VASP relaxed 24 defect structures with PBEsol, and then, with r²SCAN+rVV10, the best at each charge that the defect held. A relaxation stops, often at its first step in the second functional, once it is predicted to gain under 4 meV more in the first or 8 meV in the second, and that gain is counted. One that runs out of steps may have up to 50 meV left. The size correction (after Kumagai and Oba) uses a static permittivity of 6 to 43 by axis.", "The remaining notes are on the crystal's structure and ground state.", "The gap in r²SCAN+rVV10 is typically 20 to 30% too narrow, by our tests."], "caution": "Some of these results are doubtful; see the notes after them.", "values": {"host_band_gap_eV": 1.63, "stable_charges": [1, 0, -1, -2], "transition_levels": [{"charges": "+1/0", "above_valence_band_eV": 0.27, "below_conduction_band_eV": 1.36}, {"charges": "0/-1", "above_valence_band_eV": 0.54, "below_conduction_band_eV": 1.09}, {"charges": "-1/-2", "above_valence_band_eV": 1.41, "below_conduction_band_eV": 0.22}], "formation_energy_with_fermi_level_at_valence_band_top_eV": {"+1": 1.91, "0": 2.18, "-1": 2.72, "-2": 4.13}, "formation_energy_with_fermi_level_in_mid_gap_eV": 1.9, "growth_for_these_energies": {"favours_the_defect": "most", "chemical_potentials_from_elements_at_0_K_eV": {"Co": -0.8, "Zr": -4.62}, "in_equilibrium_with": ["solid ZrS₃ from the Materials Project", "solid Co₃S₄ from the Materials Project"]}, "unpaired_electrons": {"+1": 0, "0": 1, "-1": 0, "-2": null}, "capture_of_a_carrier": {"charge_before": 0, "captures": "electron", "zero_phonon_line_eV": 1.09, "relaxation_energy_eV": 0.28, "mean_phonon_energy_meV": 31, "huang_rhys_factor": 9.0, "classical_barrier_to_nonradiative_capture_eV": 0.58, "emission_peak_if_radiative_eV": 0.81, "emission_width_at_300_K_eV": 0.3}}, "structure": {"cell": {"a": 3.676, "c": 35.553}, "sites": [["Zr", "6c", 0, 0, 0.0824], ["S", "6c", 0, 0, 0.2104], ["S", "6c", 0, 0, 0.3752]], "relaxed_in": "r²SCAN+rVV10", "starting_structure": "a calculated one from the Alexandria database"}, "ground_state": {"method": "r²SCAN+rVV10", "program": "our DFT code", "energy_above_hull_meV_per_atom": 0, "magnetic_order": "none"}, "notes_on_the_results": {"notes": ["Aligned by the mean electrostatic potential, HSE06's valence-band top lies 0.31 eV below r²SCAN+rVV10's, and its conduction-band bottom 0.19 eV above r²SCAN+rVV10's, whose gap is 1.13 eV with the supercell's settings. Unless it is said below, a deep level stays put while those edges move, so its depth changes by that edge's shift.", "At a charge of −1, it has 6 S at 2.36 Å, where Zr had 6 S at 2.57 Å. At a charge of −2, with three unpaired electrons and 88% of the atoms' spin on one Co, it has 6 S at 2.51 to 2.57 Å, where Zr had 6 S at 2.57 Å. At a charge of 0, with one unpaired electron and 87% of the atoms' spin on one Co, it has 6 S at 2.32 to 2.40 Å, where Zr had 6 S at 2.57 Å. At a charge of +1, it has 6 S at 2.26 to 2.43 Å, where Zr had 6 S at 2.57 Å, and lies 0.4 Å off the site, and 2 S atoms have moved 0.7 to 0.8 Å towards the defect's site, and two S have formed a bond of 2.17 Å.", "At a charge of 0 the defect can capture an electron from the conduction-band bottom, which frees 1.09 eV. The atoms then move, by 1.3 amu^½ Å in mass-weighted distance, and give 0.28 eV to phonons, so the emission peaks at 0.81 eV. Of that relaxation, 0.20 eV is the correction for the cell's size, mostly for the ions' polarisation beyond it. The motion and its forces are only those within the cell. By the forces that set off that motion, the phonons' mean energy is 31 meV, and so the Huang–Rhys factor is 9.0. That makes the band 0.22 eV wide at half its height in the cold, and 0.30 eV at 300 K. The two states' parabolas cross 0.58 eV up, which is the classical barrier to capture without light. Any error in HSE06's gap passes into these energies. Stiff modes rule the phonons' mean energy, so the Huang–Rhys factor is a lower bound. This isn't the light of a transition within Co's own d or f shells, which wasn't calculated. In our tests in GaN, this method's emission peaks were 0.15 to 0.9 eV too low.", "Where Co has a partly filled d or f shell, its levels are less sure, since r²SCAN misplaces such a shell. At a charge of −2 a state with one unpaired electron lay lowest in PBEsol, but had some of its charge in a band. So the one that was kept, with three unpaired electrons, may be an excited state, and that charge more stable than it seems. That near the conduction-band bottom, and at so high a charge, (−1/−2) may not lie in the gap at all, given the error of the correction for the cell's size.", "The level (+1/0) lies inside r²SCAN's own valence band, and would leave the gap if it moved with that edge to HSE06's. Only the nearest neighbours are listed, so longer bonds may be left out."]}, "run_times": {"this_property": ["Our DFT code, r²SCAN single point, 2 runs (6 atoms): 6 s (100 k-points) and 7 s (338 k-points) on 4 vCPUs (AMD EPYC).", "Our DFT code, r²SCAN single point with band energies, 3 runs (6 atoms, 100 k-points): from 5 s (bands at 8 k-points) to 9 s (bands at 61 k-points) on 4 vCPUs (AMD EPYC), summing to 20 s.", "Our DFT code, HSE06 single point with band energies, 2 runs (6 atoms, 121 k-points): 61 s (bands at 1 k-point) and 64 s (bands at 2 k-points) on 16 vCPUs (Intel Xeon).", "Our DFT code, r²SCAN single point with band energies (6 atoms, 128 k-points, bands at 4 k-points): 9 s on 4 vCPUs (Intel Xeon).", "Our DFT code, r²SCAN DFPT Γ-point phonons, permittivity and Born charges with their ground state (6 atoms, 121 k-points, 392-point k-mesh for the density and further k-points of its own for the field's response): 33 s on 16 vCPUs (Intel Xeon).", "pydefect, finite-size charge corrections, 35 runs: 2 to 4 s each on 4 vCPUs (Intel Xeon), summing to 80 s.", "Its runs, timed or not, include those on the perfect crystal, and any on an element, but not those behind its hull of competing phases."]}}